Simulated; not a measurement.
{"formula": "Nb6InSi", "space_group": "Pm-3", "property": "electric field gradients and quadrupole couplings", "method": {"name": "r²SCAN", "program": "dft", "known_error": "In our tests on 74 crystals, 83 quadrupole couplings of various elements lay typically 10% from the measured ones, and within 25% four times in five, though small ones can be far off."}, "notes": ["The gradients are for atoms at rest. Vzz is the tensor's principal value of largest size. A coupling is the size of eQVzz/h, for the isotope's tabulated quadrupole moment Q (Stone, IAEA, INDC(NDS)-0833, 2021).", "Spin–orbit coupling is left out, which can move the gradients at and beside In. In our tests it moved some heavy elements' by next to nothing, and Bi's in Bi₂Se₃ by over half."], "structure": {"cell": {"a": 5.206}, "sites": [["Nb", "6f", 0.2599, 0, 0.5], ["In", "1a", 0, 0, 0], ["Si", "1b", 0.5, 0.5, 0.5]], "relaxed_in": "r²SCAN", "starting_structure": "a guess, made by putting other elements into a structure that a learned potential had relaxed, and scaling its cell"}, "values": {"sites": {"Nb": {"Vzz_1e21_V_per_m2": 10.6, "asymmetry": 0.13, "Vzz_axis": "along ⟨100⟩ (towards a neighbouring Nb)", "isotope": "93Nb", "quadrupole_coupling_size_MHz": 82.3, "highest_NQR_line_MHz": 13.7}, "In": {"Vzz_1e21_V_per_m2": 0.0}, "Si": {"Vzz_1e21_V_per_m2": 0.0}}}, "ground_state": {"method": "r²SCAN", "program": "dft", "energy_above_hull_meV_per_atom": 81, "magnetic_order": "none"}, "notes_on_the_results": {"notes": ["Among the atoms of Nb, Vzz lies along 3 different directions.", "By Löwdin's projections, Nb's d orbitals hold 4.36 electrons, and dxy + dx²−y² − (dxz + dyz)/2 − dz² is −0.11, with z along the axis of Vzz. These counts move charge from anions to cations, so they compare only between sites with like neighbours, and to about 0.03 electron. A positive imbalance makes Vzz more positive, but uneven p orbitals, which aren't counted, often outweigh it."]}, "run_times": {"this_property": ["r²SCAN single point with electric field gradients (8 atoms, 2,662 k-points): 7 s on 16 vCPUs (AMD EPYC).", "r²SCAN single point with electric field gradients (8 atoms, 1,372 k-points): 15 s on 4 vCPUs (AMD EPYC).", "r²SCAN single point (8 atoms, 686 k-points): 13 s on 4 vCPUs (AMD EPYC).", "Together these used 3.7 vCPU-minutes."]}}